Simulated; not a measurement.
{"material": "amorphous Ge₄₈Sb₁₄Te₃₈", "family": "selector and phase-change alloys", "design": {"base": "Ge", "second": "Te", "second_percent": 38, "third": "Sb", "third_percent": 14, "fourth": null, "fourth_percent": 0}, "nominal_atomic_percent": {"Ge": 48.0, "Sb": 14.0, "Te": 38.0}, "method": "A learned potential (a NEP) cooled 6 melts of about 100 atoms (starting temperature 1200 K) at 0.7 K/ps, under 0.3 GPa, and another, PET-MAD, annealed them. r²SCAN+rVV10 then relaxed each glass's atoms and volume at 0 K. The melts were cooled under a load, which was chosen to bring six trial glasses near their measured densities. So fast a quench leaves more disorder than a real glass has, and the composition may really crystallise or unmix. The cells were relaxed in r²SCAN+rVV10 at one k-point, without spin, first by VASP and then more tightly by our DFT code, which moved a cell's atoms by up to 0.60 Å. The density, the neighbours, the spectrum and HSE06's levels are our DFT code's, of the cells as it left them. The moduli, the formation energy and any dielectric constant are VASP's, of the cells as VASP had left them. A cell counts as relaxed if no force is over 0.15 eV/Å. A learned potential proposes how the ions follow a strain or a field, and directions in which it slides are pinned. That can leave one cell's modulus a fifth too high. The moduli are Voigt's averages, an upper bound. Neighbours are counted within 0.4 Å of the sum of their covalent radii but not across four-membered rings, and their means are over the atoms. The mean bond length averages each kind of bond's median. The formation energy is from the elements' crystals and molecules, whose runs had their own cutoff and k-meshes, with no correction. The electrons' responses are plain r²SCAN's. The spectrum is our DFT code's, of independent electrons on a 2×2×2 mesh, with the empty bands raised by HSE06's shift. Tauc's line is fitted where α is 100,000 to 400,000 per cm. The index is at 1550 nm, from that spectrum alone. The index leaves out the defects' absorption, below the Tauc gap or under 0.25 eV in r²SCAN. A nearly gapless cell's index can be a fifth from the others'. The gap between a cell's HSE06 levels is left out where its gap at Γ in r²SCAN+rVV10 is under 0.25 eV, as such a cell may have a lower state with spin. In plain r²SCAN the mean gap of the cells whose HSE06 gaps are given is 0.37 eV at Γ, but 0.10 eV on the spectrum's mesh, so a gap at Γ can overstate a cell's band gap.", "check_against_measurements": {"summary": "Against measurements on chalcogenide films and glasses, this method's mean error, and its root-mean-square error in a change, were: density 3% low and 4% (32 cases, and 1 with no value); Young's modulus 14% low and 20% (32 cases); index 7% high and 11% (18 cases); dielectric constant κ 4% high and 24% (8 cases, and 2 with no value); Tauc gap 22% low and 29% (27 cases). Over amorphous materials of all sorts, they were 1% high and 2% for 50 bond lengths, and 1% high and 13% for 53 coordination numbers. Between like materials the Tauc gap did no better than predicting no change. There were too few cases to judge dielectric constant κ. No formation energy or thermal conductivity was compared. The check didn't have our DFT code's relaxation, spectra and levels, so the errors with those are untested.", "properties": {"density": {"bar": "met", "least_change_taken_as_resolved": "10%"}, "Young's modulus": {"bar": "missed, with an error in a change of 20%, against a bar of 13% and 44% for predicting no change", "least_change_taken_as_resolved": "22%"}, "refractive index": {"bar": "missed, with an error in a change of 11%, against a bar of 3.5% and 22% for predicting no change", "least_change_taken_as_resolved": "13%"}, "mean bond length": {"bar": "missed, with an error in a change of 2.7% among films, against a bar of 2% and 22% for predicting no change", "least_change_taken_as_resolved": "4%"}, "mean coordination number": {"bar": "missed, with an error in a change of 13% (15% among films), against a bar of 10% and 69% for predicting no change", "least_change_taken_as_resolved": "17%"}}, "failed": {"Tauc gap, between like materials": "an error in a change of 29%, against a bar of 9% and 24% for predicting no change"}}, "density_g_per_cm3": {"mean": 5.586, "standard_error": 0.034, "cells": 6}, "youngs_modulus_gpa": null, "refractive_index": null, "tauc_gap_ev": {"mean": 0.275, "standard_error": 0.029, "cells": 6}, "mean_coordination": {"mean": 3.153, "standard_error": 0.017, "cells": 6}, "mean_bond_length_angstrom": {"mean": 2.661, "standard_error": 0.005, "cells": 6}, "formation_energy_ev_per_atom": {"mean": 0.093, "standard_error": 0.002, "cells": 6}, "reuss_lower_bound_on_youngs_modulus_gpa": null, "neighbours": {"Ge": {"Ge": {"number": 1.729, "median_distance_angstrom": 2.494}, "Sb": {"number": 0.517, "median_distance_angstrom": 2.7}, "Te": {"number": 1.545, "median_distance_angstrom": 2.686}}, "Sb": {"Ge": {"number": 1.774, "median_distance_angstrom": 2.7}, "Sb": {"number": 0.405, "median_distance_angstrom": 2.927}, "Te": {"number": 0.988, "median_distance_angstrom": 2.894}}, "Te": {"Ge": {"number": 1.952, "median_distance_angstrom": 2.686}, "Sb": {"number": 0.364, "median_distance_angstrom": 2.894}, "Te": {"number": 0.026, "median_distance_angstrom": 2.874}}}, "spectrum": {"note": "Near and below the gap it includes the defect states that so fast a quench leaves. There one cell's transition can dominate, and so coarse a mesh can exaggerate it. Points that those lowest transitions dominate are left out.", "photon_energy_ev": [0.8, 1.3, 1.8, 2.3, 2.8, 3.3], "epsilon_2": [12.237, 14.249, 16.237, 17.916, 18.528, 17.728]}, "each_cells_hse06_gap_between_levels_at_gamma_ev": [0.477, 0.509, null, 0.653, 0.435, 0.464], "hse06_shift_of_the_spectrum_ev": 0.224, "each_cells_refractive_index": null, "notes_on_the_results": {"why_null": "Values of youngs_modulus_gpa, reuss_lower_bound_on_youngs_modulus_gpa, refractive_index and each_cells_refractive_index that aren't known to be sound are left out.", "remarks": ["Cell 1 gave no response to a field. As VASP had left it, its gap in r²SCAN is under 0.25 eV, which is too narrow for a finite field.", "Cell 2 gave no response to a field. As VASP had left it, its gap in r²SCAN is under 0.25 eV on the spectrum's finer mesh, which is too narrow for a finite field, and its response is left out.", "Cell 3 gave no response to a field. As VASP had left it, its gap in r²SCAN is under 0.25 eV, which is too narrow for a finite field.", "Cell 4 gave no response to a field. As VASP had left it, its ε∞ was very uneven or far too large, as a level in the gap can make it, and is left out.", "HSE06's highest filled and lowest empty levels at Γ may be a defect's.", "HSE06's shift is how much further apart it puts the six levels on each side of the gap, on average, than r²SCAN does.", "Tauc's line is fitted to the cells' mean r²SCAN spectrum of independent electrons, raised by HSE06's shift, where α is 100,000 to 400,000 cm⁻¹.", "The cells that have a spectrum have a mean density of 5.586 g/cm³."]}, "run_times": ["melt and quench on a learned NEP in LAMMPS, and an anneal on PET-MAD-S 1.6, 6 runs (100 atoms): 1,062 to 1,123 s each on 4 vCPUs (AMD EPYC).", "r²SCAN+rVV10 relaxation in our DFT code, 6 runs (100 atoms): 51 to 134 s each on 8 vCPUs (AMD EPYC).", "r²SCAN optical spectrum and HSE06 levels in our DFT code, 6 runs (100 atoms): 106 to 222 s each on 16 vCPUs (AMD EPYC, Intel Xeon)."]}